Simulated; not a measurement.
{"formula": "Zr2Ni2Sn", "space_group": "P4_2/mnm", "property": "orbital make-up of the electronic states", "method": {"name": "r²SCAN, with Löwdin's projections of the states", "program": "our DFT code", "known_error": "In our tests on 61 crystals, our DFT code and VASP agreed within 0.05 eV on a centre and 1 point on a share nine times in ten, but another choice of orbitals often changes a share by 10 to 60% of itself, and typically moves a centre by 0.1 eV, or by 0.3 for an early metal's d and 0.7 for a metal's p."}, "notes": ["Our DFT code projects the states on free atoms' orbitals, made orthogonal by Löwdin's method, and our own script averages over energy, so counts and shares are approximate.", "A shell's centre is the mean energy of the middle 80% of its filled states, over all its element's atoms, and its marks are the means around their 10% and 90% points. Its count includes its share of the bonds, so a formally empty shell has one too.", "Energies are from the Fermi level, and states are counted down to −12 eV, or −17 for Zr 4d, Sn 5s and Sn 5p. A shell may have gaps between its marks, so its centre is a mean and needn't be a level. Weight in a distant band can pull a mark far out, and the centre too.", "Densities of states are of both spins, and are converged to about 5%, except beside narrow peaks and in dips. Those at the Fermi level are averaged over about 0.1 eV, so beside a steep edge they take in its tail.", "The rest of the states lies in shells that aren't named, such as most elements' outer s, or in no orbital, as between the atoms. Most metals' empty p shells aren't projected on, so their neighbours' counts and shares take in part of that weight.", "These states are calculated without spin–orbit coupling, which would split Sn 5p."], "structure": {"cell": {"a": 7.067, "c": 6.82}, "sites": [["Zr", "4f", 0.1556, 0.1556, 0], ["Zr", "4g", 0.3178, 0.6822, 0], ["Ni", "8j", 0.3743, 0.3743, 0.215], ["Sn", "4d", 0, 0.5, 0.25]], "relaxed_in": "r²SCAN", "starting_structure": "a calculated one from the Materials Project"}, "values": {"filled_shells": {"Zr 4d": {"electrons_per_atom": 3.2, "centre_eV": -2.42, "lower_mark_eV": -4.9, "upper_mark_eV": -0.4}, "Ni 3d": {"electrons_per_atom": 8.8, "centre_eV": -2.21, "lower_mark_eV": -3.3, "upper_mark_eV": -1.2}, "Sn 5s": {"electrons_per_atom": 1.3, "centre_eV": -8.31, "lower_mark_eV": -9.6, "upper_mark_eV": -4.2}, "Sn 5p": {"electrons_per_atom": 3.0, "centre_eV": -3.4, "lower_mark_eV": -5.6, "upper_mark_eV": -0.9}}, "states_at_the_fermi_level_per_eV_per_atom": 0.54, "mean_states_per_eV_per_atom_in_ranges_from_the_fermi_level": {"−1.5 to 0 eV": 0.84, "−0.3 to 0 eV": 0.53, "0 to 0.3 eV": 0.5, "0 to 1.5 eV": 0.63}, "shares_at_the_fermi_level_percent": {"Zr 4d": 54, "Ni 3d": 24, "Sn 5p": 7, "Sn 5s": 1, "the rest": 15}, "states_at_the_fermi_level_per_eV_per_atom_of_its_element": {"Zr 4d": 0.73, "Ni 3d": 0.32, "Sn 5s": 0.023, "Sn 5p": 0.19}}, "ground_state": {"method": "r²SCAN", "program": "our DFT code", "energy_above_hull_meV_per_atom": 37, "magnetic_order": "none"}, "notes_on_the_results": {"notes": ["Within 1.5 eV of the Fermi level the density of states, per eV and atom and averaged over about 0.1 eV, is highest (1.71) at the lower end of that range. Within 1.5 eV of the Fermi level it is lowest (0.25) at +0.45 eV."]}, "run_times": {"this_property": ["Our DFT code, r²SCAN single point with density of states (20 atoms, 5×5×5 k-mesh, 10×10×10 k-mesh for the density of states): 50 s on 16 vCPUs (AMD EPYC)."]}}